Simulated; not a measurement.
{"formula": "Ba4HfRu3O12", "space_group": "R-3m", "property": "magnetocrystalline anisotropy and orbital moments", "method": {"name": "r²SCAN with spin–orbit coupling, in the projected form, by second variation", "program": "dft", "known_error": "Our tests hardly cover such a crystal, and so don't give its error. r²SCAN has no unique form for spins that can tilt. On 60 random magnets with small cells, in the DFT code but with older PAW data and coarser k-meshes, the spin–orbit part in its multicollinear form, which we trust less, differed from the projected form's by a median of 21%, and had the other sign for 6. In the projected form, second variation came within 10% of self-consistent runs for 56 of the 58 of those that had both."}, "notes": ["These values belong to the calculated collinear order, which may well not be the real one, and another order would have others.", "With so heavy an element, second variation can be a third off a self-consistent result.", "With 4d and 5d ions we have set three insulators against measurements, whose sizes are uncertain by a factor of two or three. For SrRu₂O₆ and NaOsO₃ r²SCAN gave the measured easy axis, but a smaller size, by up to about five times, or fifteen with canting left out. For (NH₄)₂ReF₆, with rubidium standing in for its ammonium, it gave about twice the size that a powder's susceptibility suggests, and the other sign.", "The anisotropy is for 0 K, and includes the dipolar energy. We haven't tested the orbital moments against measurements.", "The remaining notes are on the crystal's structure and ground state.", "The magnetic orders were compared without spin–orbit coupling, which is strong on Ru, and can change which is lowest.", "r²SCAN can choose the wrong magnetic order, or give one to a crystal that really has none."], "caution": "The crystal's structure or ground state is in some doubt; see the notes after the results.", "values": {"anisotropy_constant_MJ_per_m3": -6.27, "anisotropy_energy_meV_per_magnetic_atom": -5.5, "easy_plane_at_right_angles_to": "[−0.03 −0.07 1]", "direction_is_clear_of_the_known_error": null, "orbital_moments_μB": {"spins along [−0.03 −0.07 1]": {"Ru2": -0.014, "O1": 0.006, "O2": 0.003}, "spins along a": {"Ru2": -0.003, "O1": 0.005, "O2": 0.003}}}, "structure": {"cell": {"a": 5.8, "c": 28.844}, "sites": [["Ba", "6c", 0, 0, 0.1288], ["Ba", "6c", 0, 0, 0.2867], ["Hf", "3a", 0, 0, 0], ["Ru", "3b", 0, 0, 0.5], ["Ru", "6c", 0, 0, 0.4125], ["O", "18h", 0.1553, 0.8447, 0.4555], ["O", "18h", 0.1641, 0.8359, 0.6259]], "relaxed_in": "r²SCAN", "starting_structure": "a guess, made by putting other elements into another crystal's structure, and relaxing or resizing it with learned potentials"}, "ground_state": {"method": "r²SCAN", "program": "dft", "energy_above_hull_meV_per_atom": 0, "magnetic_order": "antiferromagnetic", "kind_of_order_is_decided_in_this_method": false}, "notes_on_the_results": {"notes": ["In the calculated order, spins are opposed in all of the Ru2–Ru2 pairs at 5.05 Å and in 1/3 at 5.66 Å. An element's sites are numbered as they come in the structure. The real crystal's pattern can be another.", "These values may be far off, even in sign, since it is an insulator whose Ru has a d orbital of the minority spin that is 63% full.", "Spin–orbit coupling is added to the collinear state by second variation. In r²SCAN the spin moments within atomic spheres are Ru2 ±1.12, O1 ±0.10, O2 ±0.08 μB. Without spin–orbit coupling, and on a rough k-mesh, the gap is about 0.4 eV.", "The spins come out lying in the plane at right angles to [−0.03 −0.07 1]. Along [−0.03 −0.07 1] they cost 5.48 meV per magnetic atom more, so K = −6.27 MJ/m³, to within about 0.01 from the k-points and their smearing. Within the plane, a is easier than [0.50 1 0] by 0.07 meV per magnetic atom. The order has less symmetry than the crystal, and this is for the domain whose spins are reversed by the shortest step along [110] and kept by that along a.", "In meV per magnetic atom, the energy along a less that along [−0.03 −0.07 1] is made of −5.48 from spin–orbit coupling in second variation and +0.00 from the dipolar fields between the atoms (without a sample's shape). Half the change in each element's spin–orbit energy is Ba +0.34, Hf −0.13, Ru −5.69, O −0.07. That splits what two elements cause together equally between them, and would add up to the first part if second order were exact.", "Orbital moments are means over a site's atoms, projected on orthogonalised (Löwdin) atomic orbitals, in second variation, and positive where parallel to the atom's spin.", "The dipolar part is summed over the spin density of the run without spin–orbit coupling. It leaves out each atom's field on itself, taking an atom to be all the points that lie nearest to it. With touching spheres as the atoms, it would be −0.01 meV per magnetic atom, in place of +0.00.", "In its projected form, r²SCAN sees the spin density only along the direction that is being tested, so a tilt of the spins away from that direction has no exchange field.", "The finest k-mesh has 360 points, with a smearing of 0.05 eV. The directions are compared by their free energies at that smearing. The PAW data and the cutoff, of 594 eV, are the defaults of the DFT code.", "The remaining notes are on the crystal's structure and ground state.", "The magnetic order is undecided, since the states that were compared may fill their orbitals differently.", "Without a U, the gap in r²SCAN of a compound with moments on an open d shell can be several times too narrow."]}, "run_times": {"this_property": ["r²SCAN single point (40 atoms, 45 k-points, spin-polarised): 48 s on 8 vCPUs (Intel Xeon).", "NumPy and SciPy, dipolar sum over the spin density: 32 s on 8 vCPUs (Intel Xeon).", "r²SCAN single point with force-theorem magnetic anisotropy, continued from the converged state (40 atoms, 45 k-points, 360-point k-mesh for the non-self-consistent bands, spin-polarised): 15 min on 8 vCPUs (Intel Xeon).", "Together these used 2.1 vCPU-hours."]}}